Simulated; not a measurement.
{"material": "amorphous Zr₀.₇Mg₀.₃O₁.₇ on 4H-SiC", "family": "amorphous insulators on GaN and silicon carbide", "design": {"channel": "4H-SiC", "host": "Zr", "guest": "Mg", "share": 0.3, "nitrogen": 0}, "what": "one periodic stack of partly crystallised Zr₀.₇Mg₀.₃O₁.₇ and 4H-SiC(0001), with two interfaces", "formula": "Mg11Zr26C120H24O75Si120", "method": "Quenched from the melt with the learned potential PET-MAD, and partly relaxed in r²SCAN with the channel's inner planes held. The barriers use this stack's line-up, HSE06 edges for the channel, and dielectric-dependent PBE0 edges for the vibrating glass. The channel is two mirrored halves, whose backs are capped with hydrogen and face each other across a gap.", "check_against_measurements": {"summary": "Barriers for holes were compared with 18 photoemission values from three groups, mostly of simple oxides on GaN. A change of insulator within one group's values was 0.63 eV off, against 1.03 eV for predicting no change, but among the metal oxides alone it was hardly better than predicting no change. Barriers for electrons failed the same check (1.6 eV off, no better than no change), and oxynitrides, the interface's own dipole and the other properties are unchecked.", "properties": {"barrier for holes": {"bar": "missed, with an error in a change of 0.63 eV, where 0.5 was allowed and predicting no change gives 1.03", "least_change_taken_as_resolved": "0.65 eV"}}, "failed": {"barrier for electrons": "an error in a change of 1.63 eV, against a bar of 0.50 and 1.60 for predicting no change"}}, "known_limit": "Against 12 measured cases on GaN and SiC, ten of this method's conduction edges were within about 0.8 eV, as often high as low. MgO's was about 3 eV too low, and that of an oxide of Al and Ti 1.5 eV too high. So a change in the barrier for electrons between insulators was no better than predicting none.", "caveats": ["By our own rule, a cell is partly crystallised if its cations' strongest Bragg peak is over half a perfect crystal's. Glassy ones have 0.15 to 0.4 of it, and some lie between.", "The hybrid's gaps of these glasses can miss those of real films by about 2 eV either way. Silica's is 9.9 eV against a measured 8.9 (Afanas'ev and Stesmans, 2000), and MgO's barriers on GaN are 2.3 eV for holes and 0.1 for electrons, against a measured 1.2 and 2.8 (Supardan and colleagues, 2019)."], "quench_ps": 14.1, "partly_crystallised": true, "strongest_bragg_peak_of_the_cations": 0.631, "barriers_ev": {"electrons": -0.187, "holes": 2.77}, "r2scan_gap_at_one_k_point_ev": 2.186, "largest_force_left_ev_angstrom": 0.065, "structure_from_learned_potential": {"lattice_angstrom": [[9.228, 5.328, 0.0], [-9.228, 5.328, 0.0], [0.0, 0.0, 43.615]], "sites_fractional": [["Si", 0.0044, 0.506, 0.63], ["Si", 0.1692, 0.8382, 0.6299], ["Si", 0.0011, 0.0016, 0.6281], ["Si", 0.1708, 0.3313, 0.6285], ["Si", 0.3351, 0.6639, 0.6301], ["Si", 0.34, 0.1684, 0.6273], ["Si", 0.5036, 0.5019, 0.6282], ["Si", 0.6707, 0.8342, 0.6286], ["Si", 0.5028, 0.9991, 0.6276], ["Si", 0.6694, 0.3338, 0.6285], ["Si", 0.837, 0.668, 0.6306], ["Si", 0.8354, 0.1702, 0.6271], ["C", 0.1712, 0.6712, 0.6154], ["C", 0.3354, 0.9997, 0.6139], ["C", 0.1695, 0.1653, 0.6138], ["C", 0.3353, 0.4994, 0.6139], ["C", 0.5018, 0.8309, 0.6148], ["C", 0.504, 0.3358, 0.6138], ["C", 0.6715, 0.6681, 0.6146], ["C", 0.8355, 0.0018, 0.6136], ["C", 0.6681, 0.1676, 0.6131], ["C", 0.8363, 0.502, 0.615], ["C", 0.0013, 0.8343, 0.6148], ["C", 0.0051, 0.3379, 0.6151], ["Si", 0.1677, 0.6677, 0.5715], ["Si", 0.3332, 0.9994, 0.5707], ["Si", 0.167, 0.1664, 0.5705], ["Si", 0.3335, 0.5, 0.5708], ["Si", 0.5, 0.8324, 0.5711], ["Si", 0.5007, 0.3339, 0.5706], ["Si", 0.6678, 0.6669, 0.571], ["Si", 0.8335, 1.0, 0.5705], ["Si", 0.6667, 0.1669, 0.5704], ["Si", 0.8339, 0.5006, 0.5713], ["Si", 1.0, 0.8331, 0.5711], ["Si", 0.0012, 0.3348, 0.5711], ["C", 0.1667, 0.5, 0.5563], ["C", 0.3333, 0.8333, 0.5563], ["C", 0.1667, 1.0, 0.5563], ["C", 0.3333, 0.3333, 0.5563], ["C", 0.5, 0.6667, 0.5563], ["C", 0.5, 0.1667, 0.5563], ["C", 0.6667, 0.5, 0.5563], ["C", 0.8333, 0.8333, 0.5563], ["C", 0.6667, 1.0, 0.5563], ["C", 0.8333, 0.3333, 0.5563], ["C", 0.0, 0.6667, 0.5563], ["C", 0.0, 0.1667, 0.5563], ["Si", 0.1667, 0.5, 0.5129], ["Si", 0.3333, 0.8333, 0.5129], ["Si", 0.1667, 1.0, 0.5129], ["Si", 0.3333, 0.3333, 0.5129], ["Si", 0.5, 0.6667, 0.5129], ["Si", 0.5, 0.1667, 0.5129], ["Si", 0.6667, 0.5, 0.5129], ["Si", 0.8333, 0.8333, 0.5129], ["Si", 0.6667, 1.0, 0.5129], ["Si", 0.8333, 0.3333, 0.5129], ["Si", 0.0, 0.6667, 0.5129], ["Si", 0.0, 0.1667, 0.5129], ["C", 0.1667, 0.6667, 0.4984], ["C", 0.3333, 0.0, 0.4984], ["C", 0.1667, 0.1667, 0.4984], ["C", 0.3333, 0.5, 0.4984], ["C", 0.5, 0.8333, 0.4984], ["C", 0.5, 0.3333, 0.4984], ["C", 0.6667, 0.6667, 0.4984], ["C", 0.8333, 0.0, 0.4984], ["C", 0.6667, 0.1667, 0.4984], ["C", 0.8333, 0.5, 0.4984], ["C", 0.0, 0.8333, 0.4984], ["C", 0.0, 0.3333, 0.4984], ["Si", 0.1667, 0.6667, 0.4551], ["Si", 0.3333, 0.0, 0.4551], ["Si", 0.1667, 0.1667, 0.4551], ["Si", 0.3333, 0.5, 0.4551], ["Si", 0.5, 0.8333, 0.4551], ["Si", 0.5, 0.3333, 0.4551], ["Si", 0.6667, 0.6667, 0.4551], ["Si", 0.8333, 0.0, 0.4551], ["Si", 0.6667, 0.1667, 0.4551], ["Si", 0.8333, 0.5, 0.4551], ["Si", 0.0, 0.8333, 0.4551], ["Si", 0.0, 0.3333, 0.4551], ["C", 1.0, 0.5, 0.4408], ["C", 0.1667, 0.8333, 0.4408], ["C", 0.0, 0.0, 0.4408], ["C", 0.1667, 0.3333, 0.4408], ["C", 0.3333, 0.6667, 0.4408], ["C", 0.3333, 0.1667, 0.4408], ["C", 0.5, 0.5, 0.4408], ["C", 0.6667, 0.8333, 0.4408], ["C", 0.5, 1.0, 0.4408], ["C", 0.6667, 0.3333, 0.4408], ["C", 0.8333, 0.6667, 0.4408], ["C", 0.8333, 0.1667, 0.4408], ["Si", 1.0, 0.5, 0.3974], ["Si", 0.1667, 0.8333, 0.3974], ["Si", 0.0, 0.0, 0.3974], ["Si", 0.1667, 0.3333, 0.3974], ["Si", 0.3333, 0.6667, 0.3974], ["Si", 0.3333, 0.1667, 0.3974], ["Si", 0.5, 0.5, 0.3974], ["Si", 0.6667, 0.8333, 0.3974], ["Si", 0.5, 1.0, 0.3974], ["Si", 0.6667, 0.3333, 0.3974], ["Si", 0.8333, 0.6667, 0.3974], ["Si", 0.8333, 0.1667, 0.3974], ["C", 0.1667, 0.6667, 0.3829], ["C", 0.3333, 0.0, 0.3829], ["C", 0.1667, 0.1667, 0.3829], ["C", 0.3333, 0.5, 0.3829], ["C", 0.5, 0.8333, 0.3829], ["C", 0.5, 0.3333, 0.3829], ["C", 0.6667, 0.6667, 0.3829], ["C", 0.8333, 0.0, 0.3829], ["C", 0.6667, 0.1667, 0.3829], ["C", 0.8333, 0.5, 0.3829], ["C", 0.0, 0.8333, 0.3829], ["C", 0.0, 0.3333, 0.3829], ["H", 0.1667, 0.6667, 0.3584], ["H", 0.3333, 0.0, 0.3584], ["H", 0.1667, 0.1667, 0.3584], ["H", 0.3333, 0.5, 0.3584], ["H", 0.5, 0.8333, 0.3584], ["H", 0.5, 0.3333, 0.3584], ["H", 0.6667, 0.6667, 0.3584], ["H", 0.8333, 0.0, 0.3584], ["H", 0.6667, 0.1667, 0.3584], ["H", 0.8333, 0.5, 0.3584], ["H", 0.0, 0.8333, 0.3584], ["H", 0.0, 0.3333, 0.3584], ["Si", 0.9975, 0.503, 0.0019], ["Si", 0.1657, 0.8406, 0.0002], ["Si", 0.9962, 0.0027, 0.0002], ["Si", 0.1621, 0.3359, 0.0002], ["Si", 0.3345, 0.6697, 0.9982], ["Si", 0.3324, 0.1705, 0.0004], ["Si", 0.4967, 0.5019, 0.9997], ["Si", 0.6656, 0.8383, 0.9984], ["Si", 0.4982, 0.0044, 0.9992], ["Si", 0.6642, 0.3372, 0.0003], ["Si", 0.8309, 0.6695, 0.0006], ["Si", 0.8305, 0.1671, 0.0007], ["C", 0.1677, 0.6709, 0.0134], ["C", 0.3333, 0.0042, 0.0146], ["C", 0.1651, 0.1702, 0.0141], ["C", 0.3309, 0.5024, 0.0139], ["C", 0.4982, 0.8366, 0.0133], ["C", 0.4982, 0.337, 0.0147], ["C", 0.6632, 0.6694, 0.0136], ["C", 0.8304, 0.0016, 0.0148], ["C", 0.6647, 0.1696, 0.014], ["C", 0.8308, 0.5022, 0.0152], ["C", 0.9975, 0.8361, 0.015], ["C", 0.9969, 0.3351, 0.0149], ["Si", 0.1675, 0.6678, 0.0573], ["Si", 0.3335, 0.0006, 0.0577], ["Si", 0.1665, 0.1673, 0.0576], ["Si", 0.3331, 0.5006, 0.0574], ["Si", 0.4996, 0.8338, 0.057], ["Si", 0.4997, 0.3341, 0.0578], ["Si", 0.666, 0.6674, 0.0573], ["Si", 0.8326, 0.9998, 0.0577], ["Si", 0.6661, 0.1669, 0.0576], ["Si", 0.8327, 0.5002, 0.0581], ["Si", 0.9996, 0.8339, 0.0578], ["Si", 0.9995, 0.3333, 0.058], ["C", 0.1667, 0.5, 0.072], ["C", 0.3333, 0.8333, 0.072], ["C", 0.1667, 1.0, 0.072], ["C", 0.3333, 0.3333, 0.072], ["C", 0.5, 0.6667, 0.072], ["C", 0.5, 0.1667, 0.072], ["C", 0.6667, 0.5, 0.072], ["C", 0.8333, 0.8333, 0.072], ["C", 0.6667, 1.0, 0.072], ["C", 0.8333, 0.3333, 0.072], ["C", 0.0, 0.6667, 0.072], ["C", 0.0, 0.1667, 0.072], ["Si", 0.1667, 0.5, 0.1155], ["Si", 0.3333, 0.8333, 0.1155], ["Si", 0.1667, 1.0, 0.1155], ["Si", 0.3333, 0.3333, 0.1155], ["Si", 0.5, 0.6667, 0.1155], ["Si", 0.5, 0.1667, 0.1155], ["Si", 0.6667, 0.5, 0.1155], ["Si", 0.8333, 0.8333, 0.1155], ["Si", 0.6667, 1.0, 0.1155], ["Si", 0.8333, 0.3333, 0.1155], ["Si", 0.0, 0.6667, 0.1155], ["Si", 0.0, 0.1667, 0.1155], ["C", 0.1667, 0.6667, 0.1299], ["C", 0.3333, 0.0, 0.1299], ["C", 0.1667, 0.1667, 0.1299], ["C", 0.3333, 0.5, 0.1299], ["C", 0.5, 0.8333, 0.1299], ["C", 0.5, 0.3333, 0.1299], ["C", 0.6667, 0.6667, 0.1299], ["C", 0.8333, 0.0, 0.1299], ["C", 0.6667, 0.1667, 0.1299], ["C", 0.8333, 0.5, 0.1299], ["C", 0.0, 0.8333, 0.1299], ["C", 0.0, 0.3333, 0.1299], ["Si", 0.1667, 0.6667, 0.1732], ["Si", 0.3333, 0.0, 0.1732], ["Si", 0.1667, 0.1667, 0.1732], ["Si", 0.3333, 0.5, 0.1732], ["Si", 0.5, 0.8333, 0.1732], ["Si", 0.5, 0.3333, 0.1732], ["Si", 0.6667, 0.6667, 0.1732], ["Si", 0.8333, 0.0, 0.1732], ["Si", 0.6667, 0.1667, 0.1732], ["Si", 0.8333, 0.5, 0.1732], ["Si", 0.0, 0.8333, 0.1732], ["Si", 0.0, 0.3333, 0.1732], ["C", 1.0, 0.5, 0.1875], ["C", 0.1667, 0.8333, 0.1875], ["C", 0.0, 0.0, 0.1875], ["C", 0.1667, 0.3333, 0.1875], ["C", 0.3333, 0.6667, 0.1875], ["C", 0.3333, 0.1667, 0.1875], ["C", 0.5, 0.5, 0.1875], ["C", 0.6667, 0.8333, 0.1875], ["C", 0.5, 1.0, 0.1875], ["C", 0.6667, 0.3333, 0.1875], ["C", 0.8333, 0.6667, 0.1875], ["C", 0.8333, 0.1667, 0.1875], ["Si", 1.0, 0.5, 0.2309], ["Si", 0.1667, 0.8333, 0.2309], ["Si", 0.0, 0.0, 0.2309], ["Si", 0.1667, 0.3333, 0.2309], ["Si", 0.3333, 0.6667, 0.2309], ["Si", 0.3333, 0.1667, 0.2309], ["Si", 0.5, 0.5, 0.2309], ["Si", 0.6667, 0.8333, 0.2309], ["Si", 0.5, 1.0, 0.2309], ["Si", 0.6667, 0.3333, 0.2309], ["Si", 0.8333, 0.6667, 0.2309], ["Si", 0.8333, 0.1667, 0.2309], ["C", 0.1667, 0.6667, 0.2454], ["C", 0.3333, 0.0, 0.2454], ["C", 0.1667, 0.1667, 0.2454], ["C", 0.3333, 0.5, 0.2454], ["C", 0.5, 0.8333, 0.2454], ["C", 0.5, 0.3333, 0.2454], ["C", 0.6667, 0.6667, 0.2454], ["C", 0.8333, 0.0, 0.2454], ["C", 0.6667, 0.1667, 0.2454], ["C", 0.8333, 0.5, 0.2454], ["C", 0.0, 0.8333, 0.2454], ["C", 0.0, 0.3333, 0.2454], ["H", 0.1667, 0.6667, 0.2699], ["H", 0.3333, 0.0, 0.2699], ["H", 0.1667, 0.1667, 0.2699], ["H", 0.3333, 0.5, 0.2699], ["H", 0.5, 0.8333, 0.2699], ["H", 0.5, 0.3333, 0.2699], ["H", 0.6667, 0.6667, 0.2699], ["H", 0.8333, 0.0, 0.2699], ["H", 0.6667, 0.1667, 0.2699], ["H", 0.8333, 0.5, 0.2699], ["H", 0.0, 0.8333, 0.2699], ["H", 0.0, 0.3333, 0.2699], ["O", 0.5133, 0.9393, 0.839], ["O", 0.6622, 0.9123, 0.9], ["Zr", 0.1539, 0.6244, 0.8784], ["Zr", 0.0501, 0.7509, 0.8104], ["Mg", 0.672, 0.6634, 0.6935], ["O", 0.2117, 0.7404, 0.7272], ["O", 0.2816, 0.6079, 0.8472], ["Zr", 0.5315, 0.7669, 0.8692], ["Zr", 0.6875, 0.6234, 0.8185], ["O", 0.8777, 0.7932, 0.7944], ["O", 0.8433, 0.6713, 0.6691], ["O", 0.3347, 0.1661, 0.9627], ["Mg", 0.5087, 0.8577, 0.9363], ["Mg", 0.4239, 0.3863, 0.8758], ["O", 0.3763, 0.0628, 0.7188], ["Zr", 0.1526, 0.5683, 0.7564], ["O", 0.0607, 0.0092, 0.8445], ["Zr", 0.954, 0.3373, 0.9341], ["O", 0.502, 0.534, 0.7232], ["Mg", 0.0026, 0.6763, 0.9452], ["O", 0.4885, 0.4967, 0.9613], ["O", 0.76, 0.822, 0.8503], ["O", 0.3673, 0.7924, 0.8941], ["O", 0.4837, 0.9715, 0.7758], ["O", 0.8289, 0.6598, 0.9634], ["Zr", 0.8749, 0.9858, 0.8179], ["O", 0.3316, 0.6415, 0.6676], ["O", 0.096, 0.9055, 0.7264], ["O", 0.8655, 0.6427, 0.8431], ["O", 0.1553, 0.8102, 0.8518], ["O", 0.7047, 0.2571, 0.8449], ["Zr", 0.7477, 0.4475, 0.8742], ["O", 0.6373, 0.5027, 0.7797], ["O", 0.9908, 0.5032, 0.964], ["O", 0.2027, 0.74, 0.7871], ["O", 0.9115, 0.1684, 0.8427], ["Mg", 0.837, 0.9852, 0.934], ["O", 0.2502, 0.2964, 0.905], ["O", 0.4234, 0.1821, 0.7834], ["Mg", 0.4971, 0.8123, 0.7973], ["O", 0.519, 0.6587, 0.8246], ["O", 0.6967, 0.0915, 0.7176], ["O", 0.9272, 0.5346, 0.7932], ["O", 0.3495, 0.1647, 0.6649], ["O", 0.3028, 0.3343, 0.7829], ["O", 0.9884, 0.0843, 0.7246], ["Zr", 0.4615, 0.3657, 0.749], ["O", 0.0016, 0.0113, 0.6666], ["Zr", 0.5695, 0.1589, 0.6949], ["Zr", 0.3224, 0.4846, 0.9325], ["O", 0.9633, 0.4927, 0.7304], ["O", 0.6674, 0.8518, 0.9612], ["Zr", 0.3667, 0.9727, 0.8744], ["O", 0.3498, 0.6669, 0.9599], ["O", 0.3799, 0.114, 0.8403], ["O", 0.7507, 0.8383, 0.7237], ["O", 0.7163, 0.9388, 0.7882], ["O", 0.8358, 0.1689, 0.9629], ["O", 0.357, 0.6254, 0.7773], ["O", 0.1545, 0.3485, 0.9624], ["Mg", 0.7429, 0.131, 0.8801], ["O", 0.5882, 0.4497, 0.8465], ["O", 0.7858, 0.6286, 0.9001], ["Zr", 0.7962, 0.4754, 0.754], ["O", 0.6639, 0.3237, 0.6659], ["O", 0.9684, 0.4793, 0.8553], ["Zr", 0.0818, 0.1682, 0.8779], ["Zr", 0.0181, 0.6759, 0.6971], ["Zr", 0.2875, 0.9231, 0.7535], ["Mg", 0.1554, 0.0146, 0.9399], ["Zr", 0.9038, 0.3468, 0.8186], ["O", 0.8135, 0.3533, 0.9073], ["O", 0.1578, 0.849, 0.9631], ["Zr", 0.9181, 0.8853, 0.7489], ["O", 0.0607, 0.7218, 0.9036], ["O", 0.1454, 0.4888, 0.9115], ["Mg", 0.6868, 0.0637, 0.76], ["O", 0.8336, 0.1679, 0.6643], ["O", 0.5, 0.0132, 0.9611], ["O", 0.6504, 0.3388, 0.9627], ["O", 0.1917, 0.4399, 0.7301], ["O", 0.1847, 0.321, 0.666], ["O", 0.4626, 0.5841, 0.8955], ["O", 0.2791, 0.2523, 0.7224], ["Zr", 0.2998, 0.4913, 0.8125], ["O", 0.9278, 0.1747, 0.9042], ["O", 0.5069, 0.5108, 0.6657], ["Zr", 0.4983, 0.181, 0.9323], ["Zr", 0.5427, 0.1279, 0.8117], ["O", 0.7416, 0.2427, 0.7854], ["Zr", 0.2407, 0.1483, 0.8093], ["Zr", 0.1867, 0.075, 0.6949], ["O", 0.686, 0.8377, 0.6664], ["Zr", 0.9521, 0.8002, 0.8785], ["O", 0.5549, 0.0918, 0.8976], ["O", 0.1633, 0.9479, 0.7877], ["O", 0.2513, 0.3029, 0.8434], ["Zr", 0.3266, 0.4822, 0.693], ["O", 0.1562, 0.8482, 0.6681], ["O", 0.618, 0.3265, 0.7316], ["Mg", 0.1246, 0.2506, 0.7511], ["O", 0.5058, 0.0021, 0.6648], ["O", 0.8599, 0.6656, 0.7329], ["O", 0.0102, 0.5323, 0.6673], ["O", 0.0035, 0.9773, 0.9042], ["Mg", 0.6654, 0.523, 0.9378], ["O", 0.0905, 0.4053, 0.7945], ["O", 0.0339, 0.0962, 0.7855], ["Zr", 0.8185, 0.0183, 0.6934], ["O", 0.5593, 0.3619, 0.905], ["O", 0.3006, 0.0503, 0.9076], ["O", 0.9941, 0.0077, 0.9632]]}, "structure_after_r2scan": {"lattice_angstrom": [[9.228, 5.328, 0.0], [-9.228, 5.328, 0.0], [0.0, 0.0, 43.615]], "sites_fractional": [["Si", 0.0028, 0.5033, 0.6295], ["Si", 0.1677, 0.8357, 0.6296], ["Si", 0.0012, 0.0004, 0.6278], ["Si", 0.1698, 0.3305, 0.628], ["Si", 0.3346, 0.6629, 0.6296], ["Si", 0.3378, 0.1665, 0.6271], ["Si", 0.5024, 0.5004, 0.6277], ["Si", 0.6701, 0.8327, 0.6282], ["Si", 0.5016, 0.9977, 0.6273], ["Si", 0.6675, 0.3308, 0.6285], ["Si", 0.836, 0.6657, 0.6301], ["Si", 0.8341, 0.1677, 0.6272], ["C", 0.1701, 0.6692, 0.6153], ["C", 0.3343, 0.9981, 0.6138], ["C", 0.1687, 0.1647, 0.6135], ["C", 0.3345, 0.4985, 0.6135], ["C", 0.5013, 0.8299, 0.6147], ["C", 0.5027, 0.3341, 0.6138], ["C", 0.6706, 0.6665, 0.6144], ["C", 0.8352, 0.0005, 0.6136], ["C", 0.6674, 0.1658, 0.6131], ["C", 0.8346, 0.4994, 0.6149], ["C", 0.0005, 0.8327, 0.6147], ["C", 0.0034, 0.3358, 0.615], ["Si", 0.1675, 0.6674, 0.5713], ["Si", 0.3329, 0.999, 0.5706], ["Si", 0.1669, 0.1662, 0.5704], ["Si", 0.3334, 0.4998, 0.5706], ["Si", 0.4999, 0.8322, 0.571], ["Si", 0.5005, 0.3335, 0.5706], ["Si", 0.6677, 0.6666, 0.5709], ["Si", 0.8335, 0.9998, 0.5705], ["Si", 0.6667, 0.1666, 0.5704], ["Si", 0.8334, 0.4999, 0.5712], ["Si", 0.9998, 0.8329, 0.571], ["Si", 0.0007, 0.3343, 0.571], ["C", 0.1667, 0.5, 0.5563], ["C", 0.3333, 0.8333, 0.5563], ["C", 0.1667, 1.0, 0.5563], ["C", 0.3333, 0.3333, 0.5563], ["C", 0.5, 0.6667, 0.5563], ["C", 0.5, 0.1667, 0.5563], ["C", 0.6667, 0.5, 0.5563], ["C", 0.8333, 0.8333, 0.5563], ["C", 0.6667, 1.0, 0.5563], ["C", 0.8333, 0.3333, 0.5563], ["C", 0.0, 0.6667, 0.5563], ["C", 0.0, 0.1667, 0.5563], ["Si", 0.1667, 0.5, 0.5129], ["Si", 0.3333, 0.8333, 0.5129], ["Si", 0.1667, 1.0, 0.5129], ["Si", 0.3333, 0.3333, 0.5129], ["Si", 0.5, 0.6667, 0.5129], ["Si", 0.5, 0.1667, 0.5129], ["Si", 0.6667, 0.5, 0.5129], ["Si", 0.8333, 0.8333, 0.5129], ["Si", 0.6667, 1.0, 0.5129], ["Si", 0.8333, 0.3333, 0.5129], ["Si", 0.0, 0.6667, 0.5129], ["Si", 0.0, 0.1667, 0.5129], ["C", 0.1667, 0.6667, 0.4984], ["C", 0.3333, 0.0, 0.4984], ["C", 0.1667, 0.1667, 0.4984], ["C", 0.3333, 0.5, 0.4984], ["C", 0.5, 0.8333, 0.4984], ["C", 0.5, 0.3333, 0.4984], ["C", 0.6667, 0.6667, 0.4984], ["C", 0.8333, 0.0, 0.4984], ["C", 0.6667, 0.1667, 0.4984], ["C", 0.8333, 0.5, 0.4984], ["C", 0.0, 0.8333, 0.4984], ["C", 0.0, 0.3333, 0.4984], ["Si", 0.1667, 0.6667, 0.4551], ["Si", 0.3333, 0.0, 0.4551], ["Si", 0.1667, 0.1667, 0.4551], ["Si", 0.3333, 0.5, 0.4551], ["Si", 0.5, 0.8333, 0.4551], ["Si", 0.5, 0.3333, 0.4551], ["Si", 0.6667, 0.6667, 0.4551], ["Si", 0.8333, 0.0, 0.4551], ["Si", 0.6667, 0.1667, 0.4551], ["Si", 0.8333, 0.5, 0.4551], ["Si", 0.0, 0.8333, 0.4551], ["Si", 0.0, 0.3333, 0.4551], ["C", 1.0, 0.5, 0.4408], ["C", 0.1667, 0.8333, 0.4408], ["C", 0.0, 0.0, 0.4408], ["C", 0.1667, 0.3333, 0.4408], ["C", 0.3333, 0.6667, 0.4408], ["C", 0.3333, 0.1667, 0.4408], ["C", 0.5, 0.5, 0.4408], ["C", 0.6667, 0.8333, 0.4408], ["C", 0.5, 1.0, 0.4408], ["C", 0.6667, 0.3333, 0.4408], ["C", 0.8333, 0.6667, 0.4408], ["C", 0.8333, 0.1667, 0.4408], ["Si", 1.0, 0.5, 0.3974], ["Si", 0.1667, 0.8333, 0.3974], ["Si", 0.0, 0.0, 0.3974], ["Si", 0.1667, 0.3333, 0.3974], ["Si", 0.3333, 0.6667, 0.3974], ["Si", 0.3333, 0.1667, 0.3974], ["Si", 0.5, 0.5, 0.3974], ["Si", 0.6667, 0.8333, 0.3974], ["Si", 0.5, 1.0, 0.3974], ["Si", 0.6667, 0.3333, 0.3974], ["Si", 0.8333, 0.6667, 0.3974], ["Si", 0.8333, 0.1667, 0.3974], ["C", 0.1667, 0.6667, 0.3829], ["C", 0.3333, 0.0, 0.3829], ["C", 0.1667, 0.1667, 0.3829], ["C", 0.3333, 0.5, 0.3829], ["C", 0.5, 0.8333, 0.3829], ["C", 0.5, 0.3333, 0.3829], ["C", 0.6667, 0.6667, 0.3829], ["C", 0.8333, 0.0, 0.3829], ["C", 0.6667, 0.1667, 0.3829], ["C", 0.8333, 0.5, 0.3829], ["C", 0.0, 0.8333, 0.3829], ["C", 0.0, 0.3333, 0.3829], ["H", 0.1667, 0.6667, 0.3584], ["H", 0.3333, 0.0, 0.3584], ["H", 0.1667, 0.1667, 0.3584], ["H", 0.3333, 0.5, 0.3584], ["H", 0.5, 0.8333, 0.3584], ["H", 0.5, 0.3333, 0.3584], ["H", 0.6667, 0.6667, 0.3584], ["H", 0.8333, 0.0, 0.3584], ["H", 0.6667, 0.1667, 0.3584], ["H", 0.8333, 0.5, 0.3584], ["H", 0.0, 0.8333, 0.3584], ["H", 0.0, 0.3333, 0.3584], ["Si", 0.9964, 0.4998, 0.0015], ["Si", 0.1648, 0.8373, 1.0], ["Si", 0.9961, 1.0, 0.0002], ["Si", 0.1618, 0.3328, 0.0003], ["Si", 0.334, 0.6668, 0.998], ["Si", 0.3323, 0.1676, 0.0004], ["Si", 0.4966, 0.4992, 0.9998], ["Si", 0.6656, 0.8357, 0.9985], ["Si", 0.4977, 0.0014, 0.9994], ["Si", 0.6637, 0.3343, 0.0002], ["Si", 0.8302, 0.6669, 0.0004], ["Si", 0.83, 0.164, 0.0008], ["C", 0.167, 0.6681, 0.013], ["C", 0.3325, 0.0013, 0.0145], ["C", 0.1651, 0.1677, 0.014], ["C", 0.3306, 0.4999, 0.0137], ["C", 0.4978, 0.834, 0.0131], ["C", 0.4979, 0.3345, 0.0145], ["C", 0.663, 0.6672, 0.0135], ["C", 0.8305, 0.9992, 0.0148], ["C", 0.6645, 0.1672, 0.0139], ["C", 0.8304, 0.4999, 0.0149], ["C", 0.9971, 0.8336, 0.0148], ["C", 0.9966, 0.3327, 0.0147], ["Si", 0.1673, 0.6672, 0.0572], ["Si", 0.3332, 0.0, 0.0577], ["Si", 0.1665, 0.1668, 0.0575], ["Si", 0.333, 0.5001, 0.0574], ["Si", 0.4994, 0.8333, 0.057], ["Si", 0.4996, 0.3336, 0.0577], ["Si", 0.666, 0.6669, 0.0573], ["Si", 0.8325, 0.9994, 0.0577], ["Si", 0.6661, 0.1666, 0.0575], ["Si", 0.8325, 0.4997, 0.0579], ["Si", 0.9993, 0.8333, 0.0577], ["Si", 0.9993, 0.3329, 0.058], ["C", 0.1667, 0.5, 0.072], ["C", 0.3333, 0.8333, 0.072], ["C", 0.1667, 1.0, 0.072], ["C", 0.3333, 0.3333, 0.072], ["C", 0.5, 0.6667, 0.072], ["C", 0.5, 0.1667, 0.072], ["C", 0.6667, 0.5, 0.072], ["C", 0.8333, 0.8333, 0.072], ["C", 0.6667, 1.0, 0.072], ["C", 0.8333, 0.3333, 0.072], ["C", 0.0, 0.6667, 0.072], ["C", 0.0, 0.1667, 0.072], ["Si", 0.1667, 0.5, 0.1155], ["Si", 0.3333, 0.8333, 0.1155], ["Si", 0.1667, 1.0, 0.1155], ["Si", 0.3333, 0.3333, 0.1155], ["Si", 0.5, 0.6667, 0.1155], ["Si", 0.5, 0.1667, 0.1155], ["Si", 0.6667, 0.5, 0.1155], ["Si", 0.8333, 0.8333, 0.1155], ["Si", 0.6667, 1.0, 0.1155], ["Si", 0.8333, 0.3333, 0.1155], ["Si", 0.0, 0.6667, 0.1155], ["Si", 0.0, 0.1667, 0.1155], ["C", 0.1667, 0.6667, 0.1299], ["C", 0.3333, 0.0, 0.1299], ["C", 0.1667, 0.1667, 0.1299], ["C", 0.3333, 0.5, 0.1299], ["C", 0.5, 0.8333, 0.1299], ["C", 0.5, 0.3333, 0.1299], ["C", 0.6667, 0.6667, 0.1299], ["C", 0.8333, 0.0, 0.1299], ["C", 0.6667, 0.1667, 0.1299], ["C", 0.8333, 0.5, 0.1299], ["C", 0.0, 0.8333, 0.1299], ["C", 0.0, 0.3333, 0.1299], ["Si", 0.1667, 0.6667, 0.1732], ["Si", 0.3333, 0.0, 0.1732], ["Si", 0.1667, 0.1667, 0.1732], ["Si", 0.3333, 0.5, 0.1732], ["Si", 0.5, 0.8333, 0.1732], ["Si", 0.5, 0.3333, 0.1732], ["Si", 0.6667, 0.6667, 0.1732], ["Si", 0.8333, 0.0, 0.1732], ["Si", 0.6667, 0.1667, 0.1732], ["Si", 0.8333, 0.5, 0.1732], ["Si", 0.0, 0.8333, 0.1732], ["Si", 0.0, 0.3333, 0.1732], ["C", 1.0, 0.5, 0.1875], ["C", 0.1667, 0.8333, 0.1875], ["C", 0.0, 0.0, 0.1875], ["C", 0.1667, 0.3333, 0.1875], ["C", 0.3333, 0.6667, 0.1875], ["C", 0.3333, 0.1667, 0.1875], ["C", 0.5, 0.5, 0.1875], ["C", 0.6667, 0.8333, 0.1875], ["C", 0.5, 1.0, 0.1875], ["C", 0.6667, 0.3333, 0.1875], ["C", 0.8333, 0.6667, 0.1875], ["C", 0.8333, 0.1667, 0.1875], ["Si", 1.0, 0.5, 0.2309], ["Si", 0.1667, 0.8333, 0.2309], ["Si", 0.0, 0.0, 0.2309], ["Si", 0.1667, 0.3333, 0.2309], ["Si", 0.3333, 0.6667, 0.2309], ["Si", 0.3333, 0.1667, 0.2309], ["Si", 0.5, 0.5, 0.2309], ["Si", 0.6667, 0.8333, 0.2309], ["Si", 0.5, 1.0, 0.2309], ["Si", 0.6667, 0.3333, 0.2309], ["Si", 0.8333, 0.6667, 0.2309], ["Si", 0.8333, 0.1667, 0.2309], ["C", 0.1667, 0.6667, 0.2454], ["C", 0.3333, 0.0, 0.2454], ["C", 0.1667, 0.1667, 0.2454], ["C", 0.3333, 0.5, 0.2454], ["C", 0.5, 0.8333, 0.2454], ["C", 0.5, 0.3333, 0.2454], ["C", 0.6667, 0.6667, 0.2454], ["C", 0.8333, 0.0, 0.2454], ["C", 0.6667, 0.1667, 0.2454], ["C", 0.8333, 0.5, 0.2454], ["C", 0.0, 0.8333, 0.2454], ["C", 0.0, 0.3333, 0.2454], ["H", 0.1667, 0.6667, 0.2699], ["H", 0.3333, 0.0, 0.2699], ["H", 0.1667, 0.1667, 0.2699], ["H", 0.3333, 0.5, 0.2699], ["H", 0.5, 0.8333, 0.2699], ["H", 0.5, 0.3333, 0.2699], ["H", 0.6667, 0.6667, 0.2699], ["H", 0.8333, 0.0, 0.2699], ["H", 0.6667, 0.1667, 0.2699], ["H", 0.8333, 0.5, 0.2699], ["H", 0.0, 0.8333, 0.2699], ["H", 0.0, 0.3333, 0.2699], ["O", 0.5142, 0.9257, 0.8387], ["O", 0.6629, 0.9039, 0.8998], ["Zr", 0.1533, 0.6135, 0.8784], ["Zr", 0.0502, 0.74, 0.8105], ["Mg", 0.6714, 0.6559, 0.6932], ["O", 0.2099, 0.726, 0.7264], ["O", 0.2741, 0.592, 0.8465], ["Zr", 0.534, 0.7584, 0.8692], ["Zr", 0.6866, 0.6129, 0.8188], ["O", 0.8786, 0.7809, 0.7944], ["O", 0.8424, 0.6665, 0.6686], ["O", 0.3351, 0.1625, 0.9625], ["Mg", 0.5092, 0.853, 0.9365], ["Mg", 0.4238, 0.3769, 0.8762], ["O", 0.3754, 0.0467, 0.718], ["Zr", 0.1475, 0.553, 0.7559], ["O", 0.0595, 0.9963, 0.8445], ["Zr", 0.9546, 0.3297, 0.9345], ["O", 0.499, 0.5245, 0.7229], ["Mg", 0.0011, 0.6714, 0.9452], ["O", 0.4887, 0.4928, 0.9612], ["O", 0.7577, 0.8105, 0.8498], ["O", 0.3671, 0.7815, 0.8936], ["O", 0.4826, 0.9565, 0.7755], ["O", 0.8278, 0.6565, 0.963], ["Zr", 0.8761, 0.9757, 0.818], ["O", 0.3319, 0.6415, 0.6672], ["O", 0.0923, 0.8911, 0.7268], ["O", 0.866, 0.6333, 0.8431], ["O", 0.1567, 0.7984, 0.8515], ["O", 0.703, 0.2465, 0.8448], ["Zr", 0.7474, 0.4371, 0.8742], ["O", 0.636, 0.4944, 0.7796], ["O", 0.9887, 0.4976, 0.9635], ["O", 0.1968, 0.7244, 0.786], ["O", 0.9121, 0.1577, 0.8424], ["Mg", 0.8375, 0.9774, 0.9344], ["O", 0.249, 0.2883, 0.9051], ["O", 0.425, 0.1717, 0.7836], ["Mg", 0.4988, 0.7983, 0.7968], ["O", 0.5163, 0.6462, 0.8243], ["O", 0.6978, 0.0821, 0.7177], ["O", 0.9237, 0.5207, 0.7934], ["O", 0.3421, 0.1604, 0.6646], ["O", 0.3008, 0.3215, 0.783], ["O", 0.987, 0.0725, 0.7247], ["Zr", 0.4594, 0.3581, 0.749], ["O", 0.0036, 0.0098, 0.6663], ["Zr", 0.5738, 0.1524, 0.6952], ["Zr", 0.3225, 0.4784, 0.933], ["O", 0.9586, 0.4807, 0.7301], ["O", 0.6672, 0.8474, 0.9611], ["Zr", 0.3658, 0.9625, 0.8751], ["O", 0.3498, 0.6623, 0.9596], ["O", 0.3798, 0.0999, 0.8403], ["O", 0.7492, 0.8289, 0.723], ["O", 0.7193, 0.9225, 0.7871], ["O", 0.8346, 0.1631, 0.9629], ["O", 0.3533, 0.6122, 0.7772], ["O", 0.1536, 0.3427, 0.9623], ["Mg", 0.7436, 0.125, 0.8812], ["O", 0.5883, 0.4399, 0.8466], ["O", 0.7878, 0.6192, 0.9], ["Zr", 0.7934, 0.4642, 0.7543], ["O", 0.6606, 0.3171, 0.6659], ["O", 0.9664, 0.4679, 0.8555], ["Zr", 0.0822, 0.1576, 0.8783], ["Zr", 0.0149, 0.6676, 0.6968], ["Zr", 0.2868, 0.9086, 0.753], ["Mg", 0.1562, 0.01, 0.9401], ["Zr", 0.9023, 0.3353, 0.8186], ["O", 0.8113, 0.3389, 0.9069], ["O", 0.1568, 0.8441, 0.9628], ["Zr", 0.9135, 0.8734, 0.749], ["O", 0.062, 0.7131, 0.9036], ["O", 0.1449, 0.4795, 0.9114], ["Mg", 0.6867, 0.0503, 0.7601], ["O", 0.8301, 0.1619, 0.6644], ["O", 0.4994, 0.0085, 0.9612], ["O", 0.6508, 0.3344, 0.9624], ["O", 0.1906, 0.4279, 0.7296], ["O", 0.1829, 0.3235, 0.6655], ["O", 0.4619, 0.5749, 0.8954], ["O", 0.2773, 0.2353, 0.7232], ["Zr", 0.2966, 0.4782, 0.8124], ["O", 0.9294, 0.1662, 0.9044], ["O", 0.5048, 0.5094, 0.6653], ["Zr", 0.4983, 0.174, 0.9328], ["Zr", 0.5416, 0.1137, 0.8117], ["O", 0.7412, 0.2277, 0.7855], ["Zr", 0.2422, 0.136, 0.8094], ["Zr", 0.1855, 0.0615, 0.6951], ["O", 0.6865, 0.8346, 0.666], ["Zr", 0.9541, 0.7907, 0.8785], ["O", 0.5527, 0.0802, 0.8983], ["O", 0.1669, 0.9366, 0.7878], ["O", 0.2516, 0.2906, 0.8434], ["Zr", 0.3259, 0.4816, 0.6921], ["O", 0.1536, 0.8431, 0.668], ["O", 0.6154, 0.3176, 0.7316], ["Mg", 0.1243, 0.2384, 0.7511], ["O", 0.5045, 0.9991, 0.6645], ["O", 0.8543, 0.6525, 0.7322], ["O", 0.0077, 0.5268, 0.6669], ["O", 0.0023, 0.9662, 0.9042], ["Mg", 0.6646, 0.517, 0.9377], ["O", 0.0869, 0.3899, 0.7936], ["O", 0.0344, 0.0823, 0.7854], ["Zr", 0.8199, 0.0122, 0.693], ["O", 0.5602, 0.3537, 0.905], ["O", 0.3001, 0.0439, 0.9074], ["O", 0.9951, 0.0039, 0.9631]]}, "definitions": "The barrier for holes is the channel's valence edge less the insulator's, and that for electrons is the insulator's conduction edge less the channel's. By our own rule, the glass's valence edge passes over one filled level for every 20 anions, which in oxides usually puts it 0.2 to 0.7 eV under the highest, and with nitrogen can put it further. Its conduction edge passes over up to as many empty levels that are spread over fewer than ten atoms.", "run_times": ["r²SCAN and HSE06 on the channel's crystal (8 atoms): 8 s on 16 vCPUs (Intel Xeon).", "melt, quench and vibrations of the glass with PET-MAD, 6 runs (108 atoms): 1,157 to 1,258 s each on 4 vCPUs (Intel Xeon).", "r²SCAN relaxation of the glass in the DFT code, 6 runs (108 atoms): 94 to 515 s each on 16 vCPUs (AMD EPYC, Intel Xeon).", "levels of the glass in the DFT code, once with HSE06 and twice with dielectric-dependent PBE0, 6 runs (108 atoms): 250 to 481 s each on 16 vCPUs (AMD EPYC).", "melt and quench of the insulator on the channel with PET-MAD, 10 runs (280 atoms): 632 to 1,877 s each on 16 vCPUs (AMD EPYC, Intel Xeon).", "r²SCAN relaxation of the stack in the DFT code, 10 runs (376 atoms): 176 to 537 s each on 16 vCPUs (AMD EPYC, Intel Xeon)."]}